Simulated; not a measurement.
{"material": "amorphous Si₇₇Zr₁₂Ba₁₁ oxynitride with 47% N", "family": "silicate glasses and oxynitrides", "design": {"base": "Si", "second": "Ba", "second_percent": 11, "third": "Zr", "third_percent": 12, "fourth": null, "fourth_percent": 0, "nitrogen": 47}, "nominal_atomic_percent": {"Ba": 4.35, "N": 28.43, "O": 32.05, "Si": 30.43, "Zr": 4.74}, "method": "The learned potential PET-MAD-S 1.6 cooled 6 melts of about 99 atoms (starting temperature 3800 to 4200 K) at 84 to 92 K/ps, with its pressure corrected to DFT's, to 45% of their starting temperature, and then to 300 K in a few ps. r²SCAN+rVV10 then relaxed each glass's atoms and volume at 0 K. Springs kept the hot anions from pairing. So fast a quench leaves more disorder than a real glass has, and the composition may really crystallise or unmix. VASP then calculated the cells in r²SCAN+rVV10 at one k-point, without spin. A cell counts as relaxed if no force is over 0.15 eV/Å. A learned potential proposes how the ions follow a strain or a field, and directions in which it slides are pinned. That can leave one cell's modulus a fifth too high. The moduli are Voigt's averages, an upper bound. Neighbours are counted within 1.32 times the cation's usual distance to its three nearest anions, and their means are over the cations. The mean bond length averages each kind of bond's median. The formation energy is from the elements' crystals and molecules, whose runs had their own cutoff and k-meshes, with no correction. The electrons' responses are plain r²SCAN's. The spectrum is of independent electrons on a finer mesh, with the empty bands raised by HSE06's shift. Tauc's line is fitted where α is 30,000 to 200,000 per cm, and no gap is given where it ends well below the cells' lowest transitions. The index is at 633 nm, from ε∞ in a finite field, with that spectrum's dispersion.", "check_against_measurements": {"summary": "Against measurements on dense films and bulk glasses of oxides and oxynitrides, this method's mean error, and its root-mean-square error in a change, were: density 1% low and 5% (45 cases); Young's modulus 18% low and 21% (29 cases); index 1% high and 3% (34 cases); dielectric constant κ 3% low and 37% (76 cases); Tauc gap 13% low and 23% (31 cases, and 1 with no value). Over amorphous materials of all sorts, they were 1% high and 2% for 50 bond lengths, and 1% high and 13% for 53 coordination numbers. No formation energy or thermal conductivity was compared.", "properties": {"density": {"bar": "met", "least_change_taken_as_resolved": "12%"}, "Young's modulus": {"bar": "missed, with an error in a change of 21% (23% among films), against a bar of 11% and 64% for predicting no change", "least_change_taken_as_resolved": "26%"}, "refractive index": {"bar": "missed, with an error in a change of 4.1% among films, against a bar of 3.5% and 19% for predicting no change", "least_change_taken_as_resolved": "7%"}, "dielectric constant κ": {"bar": "missed, with an error in a change of 37% (45% among films), against a bar of 15% and 90% for predicting no change", "least_change_taken_as_resolved": "57%"}, "Tauc gap": {"bar": "missed, with an error in a change of 23%, against a bar of 9% and 39% for predicting no change", "least_change_taken_as_resolved": "26%"}, "mean bond length": {"bar": "missed, with an error in a change of 2.7% among films, against a bar of 2% and 22% for predicting no change", "least_change_taken_as_resolved": "4%"}, "mean coordination number": {"bar": "missed, with an error in a change of 13% (15% among films), against a bar of 10% and 69% for predicting no change", "least_change_taken_as_resolved": "17%"}}}, "density_g_per_cm3": {"mean": 3.489, "standard_error": 0.061, "cells": 6}, "youngs_modulus_gpa": {"mean": 117.083, "standard_error": 5.484, "cells": 6}, "refractive_index": {"mean": 1.86, "standard_error": 0.02, "cells": 4}, "static_dielectric_constant": {"mean": 9.311, "standard_error": 0.27, "cells": 4}, "tauc_gap_ev": {"mean": 3.794, "standard_error": 0.161, "cells": 4}, "mean_coordination": {"mean": 4.62, "standard_error": 0.043, "cells": 6}, "mean_bond_length_angstrom": {"mean": 1.987, "standard_error": 0.012, "cells": 6}, "formation_energy_ev_per_atom": {"mean": -2.134, "standard_error": 0.005, "cells": 6}, "reuss_lower_bound_on_youngs_modulus_gpa": 108.352, "neighbours": {"Ba": {"N": {"number": 2.846, "median_distance_angstrom": 2.984}, "O": {"number": 4.885, "median_distance_angstrom": 2.848}}, "N": {"Ba": {"number": 0.44, "median_distance_angstrom": 2.984}, "Si": {"number": 2.369, "median_distance_angstrom": 1.722}, "Zr": {"number": 0.512, "median_distance_angstrom": 2.21}}, "O": {"Ba": {"number": 0.668, "median_distance_angstrom": 2.848}, "Si": {"number": 1.689, "median_distance_angstrom": 1.65}, "Zr": {"number": 0.395, "median_distance_angstrom": 2.131}}, "Si": {"N": {"number": 2.211, "median_distance_angstrom": 1.722}, "O": {"number": 1.783, "median_distance_angstrom": 1.65}}, "Zr": {"N": {"number": 3.071, "median_distance_angstrom": 2.21}, "O": {"number": 2.679, "median_distance_angstrom": 2.131}}}, "spectrum": {"note": "Near and below the gap it includes the defect states that so fast a quench leaves.", "photon_energy_ev": [2.8, 3.3, 3.8, 4.3, 4.8, 5.3, 5.8, 6.3, 6.8], "epsilon_2": [0.0, 0.002, 0.021, 0.215, 0.335, 0.632, 0.894, 1.368, 1.648]}, "notes_on_the_results": {"remarks": ["HSE06's highest filled and lowest empty levels at Γ, which may be a defect's, lie 3.95, 3.92, 3.57, 3.45 eV apart in the cells. It puts the six levels on each side of the gap 0.96 eV further apart, on average, than r²SCAN does.", "Tauc's line is fitted to the cells' mean r²SCAN spectrum of independent electrons, raised by that much, where α is 30,000 to 200,000 cm⁻¹. α first reaches 10,000 cm⁻¹ at 4.10 eV and 100,000 cm⁻¹ at 5.50 eV.", "The cells' own indices are 1.895, 1.842, 1.813, 1.890, and those cells' mean density is 3.428 g/cm³."]}, "run_times": ["melt and quench on the learned potential PET-MAD-S 1.6 (with VASP's single points, to correct its pressure), 6 runs (98 to 99 atoms): 5,404 to 7,502 s each on 4 vCPUs (AMD EPYC).", "r²SCAN+rVV10 relaxation in VASP, 6 runs (98 to 99 atoms): 355 to 1,471 s each on 16 vCPUs (AMD EPYC).", "r²SCAN response to a field in VASP, 4 runs (98 to 99 atoms): 1,247 to 1,582 s each on 16 vCPUs (AMD EPYC).", "r²SCAN+rVV10 force constants in VASP, 4 runs (98 to 99 atoms): 476 to 1,558 s each on 16 vCPUs (AMD EPYC).", "r²SCAN+rVV10 elastic constants in VASP, 6 runs (98 to 99 atoms): 792 to 1,248 s each on 16 vCPUs (AMD EPYC, Intel Xeon).", "HSE06 levels in VASP, 4 runs (98 to 99 atoms): 211 to 470 s each on 16 vCPUs (AMD EPYC).", "r²SCAN optical spectrum in VASP, 4 runs (98 to 99 atoms): 476 to 793 s each on 16 vCPUs (AMD EPYC).", "r²SCAN response to a field in VASP (again, by damped steps, as the Born charges had missed their sum rule) (99 atoms): 1,949 s on 16 vCPUs (AMD EPYC)."]}